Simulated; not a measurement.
{"formula": "Eu2VO4(CO3)", "space_group": "P-1", "property": "plasma frequency and Fermi velocity", "method": {"name": "r²SCAN", "program": "The DFT code and BoltzTraP2 26.3.1", "known_error": "In our tests on 28 metals, its plasma frequencies missed the measured ones by 13% in the median and were mostly too high, most of all in the magnets Fe and FeSn, at 1.7 and 2.6 times the measured."}, "notes": ["BoltzTraP2 interpolated the bands from 1093 irreducible k-points. The sums over the Fermi surface are at 300 K, without spin–orbit coupling. The plasma frequency is Drude's, unscreened. All electrons are taken to have one mean free path λ, which isn't calculated. Correlations that make electrons heavier are left out.", "r²SCAN puts europium's filled 4f states too high, so the real crystal may be a semiconductor, with no Fermi surface.", "These are the figures of the magnetic order that is given, and can change much with that order.", "The remaining notes are on the crystal's structure and ground state.", "r²SCAN can make the volume of a compound of divalent Eu 5% too small. It also binds trivalent Eu too weakly, by about 0.6 eV for each Eu atom beyond its usual error, in our test against measurement.", "r²SCAN can choose the wrong magnetic order in a metal."], "caution": "Some of these results are doubtful; see the notes after them.", "values": {"plasma_frequency_eV": 0.2, "rms_fermi_velocity_1e5_m_per_s": 0.12, "resistivity_times_mean_free_path_1e-16_ohm_m2": 163, "lowest_plasma_frequency_eV": 0.18, "highest_plasma_frequency_eV": 0.22, "resistivity_times_mean_free_path_along_best_axis_1e-16_ohm_m2": 140, "resistivity_times_mean_free_path_along_worst_axis_1e-16_ohm_m2": 195, "spin_polarisation_of_current_percent": 100}, "structure": {"cell": {"a": 6.721, "b": 6.761, "c": 7.046, "alpha": 94.32, "beta": 117.33, "gamma": 91.92}, "sites": [["Eu", "2i", 0.198, 0.372, 0.2958], ["Eu", "2i", 0.2515, 0.105, 0.7972], ["V", "2i", 0.2525, 0.8539, 0.2759], ["C", "2i", 0.3295, 0.5981, 0.7701], ["O", "2i", -0.0127, 0.2864, 0.9028], ["O", "2i", 0.1573, 0.0296, 0.4015], ["O", "2i", 0.1954, 0.7309, 0.7643], ["O", "2i", 0.241, 0.4255, 0.663], ["O", "2i", 0.3802, 0.9718, 0.1516], ["O", "2i", 0.4154, 0.6941, 0.4425], ["O", "2i", 0.4575, 0.3673, 0.1246]], "relaxed_in": "r²SCAN", "starting_structure": "a guess, made by putting other elements into another crystal's structure, and relaxing or resizing it with learned potentials"}, "ground_state": {"method": "r²SCAN", "program": "dft", "energy_above_hull_meV_per_atom": 0, "magnetic_order": "ferromagnetic", "kind_of_order_is_decided_in_this_method": false}, "notes_on_the_results": {"notes": ["The plasma frequency is 0.22 eV at 22° from [11−1], 0.20 at 26° from [011] and 0.18 at 11° from [1−11], with a root mean square of 0.20.", "The resistivity times λ is 140 × 10⁻¹⁶ Ω m² at 14° from [10−1], 163 at 15° from [111] and 195 at 12° from [1−11], with a harmonic mean of 163.", "The mean plasma frequency is 0.20 eV for the majority spin and 0.00 eV for the minority spin, which add in squares. In these sums the two spins have 1.33 and 0.00 states per eV and atom. With one relaxation time, the current's spin polarisation is 100%, in favour of the majority spin.", "A plasma frequency under 0.2 eV may be mostly the k-mesh's noise.", "The remaining notes are on the crystal's structure and ground state.", "Its Eu has a moment of about 6 μB, which marks it as trivalent, or nearly so. The real trivalent ion has no moment in its ground state, since its orbital moment, which is left out here, cancels its spin. r²SCAN also puts its one empty majority-spin 4f level at or just above the Fermi level, which closes any real gap or makes it far too narrow.", "The magnetic order is undecided, since the lowest states are too close to rank with confidence.", "The ground state's Fermi level lies less than 0.1 eV above a gap of about 0.4 eV, with 2 electrons between them for every 22 atoms, and less than 0.1 eV below a gap of about 1.3 eV, with 2 holes between them for every 22 atoms. r²SCAN puts europium's filled 4f states too high, which often closes a gap, and then makes its magnetic order unreliable. In that functional the crystal's electrons nearly fill whole bands, so the real one may well be a semiconductor."]}, "run_times": {"this_property": ["r²SCAN single point with band energies, 7 runs (22 atoms, 336 k-points, spin-polarised): from 69 s (bands at 158 k-points) to 3.7 min (bands at 365 k-points) on 16 vCPUs, summing to 16 min.", "BoltzTraP2, band interpolation and Boltzmann transport, 3 runs (22 atoms, 9 bands): from 3 s (158 irreducible k-points) to 6 s (1,093 irreducible k-points) on 4 vCPUs (AMD EPYC), summing to 12 s.", "Together these used 4.2 vCPU-hours."]}}